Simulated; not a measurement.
{"formula": "C13H13FO4S", "space_group": "P-1", "property": "Bader charges", "method": {"name": "r²SCAN+rVV10, with Bader's analysis of the density", "program": "our DFT code", "known_error": "In our tests on over 100 crystals, our DFT code's and VASP's mean charges of an element differed by 0.01 e in the median, and by about 0.3 e at most, in perchlorates, where our DFT code's match a calculation with all the electrons."}, "notes": ["Sites are numbered by element in the order of the structure's list, and are given only where an element's atoms differ by 0.05 e or more.", "A Bader charge is not an oxidation state: in a salt it's usually smaller, and in an alloy it also counts how the atoms share the space.", "Our own script averages the atoms' charges, and gives any maximum of the density on a bond between two like atoms of a non-metal or metalloid to those atoms.", "The remaining notes are on the crystal's structure and ground state.", "In a crystal of molecules, the gap in r²SCAN+rVV10 was typically 35 to 45% narrower than by G₀W₀ in our tests."], "structure": {"cell": {"a": 7.678, "b": 8.893, "c": 10.402, "alpha": 73.21, "beta": 78.62, "gamma": 66.27}, "sites": [["C", "2i", -0.003, 0.3764, 0.2874], ["C", "2i", 0.0223, 0.2315, 0.9551], ["C", "2i", 0.0242, 0.2113, 0.5221], ["C", "2i", 0.0545, 0.7315, 0.6009], ["C", "2i", 0.1359, 0.4321, 0.3035], ["C", "2i", 0.1619, 0.2671, 0.5381], ["C", "2i", 0.2126, 0.377, 0.4278], ["C", "2i", 0.2307, 0.5419, 0.2202], ["C", "2i", 0.3528, 0.546, 0.297], ["C", "2i", 0.3984, 0.8237, 0.2233], ["C", "2i", 0.4124, 0.874, 0.7603], ["C", "2i", 0.4668, 0.0746, 0.1764], ["C", "2i", 0.4887, 0.6333, 0.2669], ["H", "2i", 0.0247, 0.8738, 0.3959], ["H", "2i", 0.0467, 0.1608, 0.0589], ["H", "2i", 0.0508, 0.1451, 0.891], ["H", "2i", 0.0678, 0.5866, 0.8061], ["H", "2i", 0.1091, 0.3095, 0.9204], ["H", "2i", 0.2255, 0.2273, 0.6321], ["H", "2i", 0.2602, 0.9359, 0.788], ["H", "2i", 0.3151, 0.1314, 0.2068], ["H", "2i", 0.4377, 0.9048, 0.6506], ["H", "2i", 0.4082, 0.4076, 0.8178], ["H", "2i", 0.4884, 0.1062, 0.0663], ["H", "2i", 0.4306, 0.4024, 0.6467], ["H", "2i", 0.4478, 0.7381, 0.795], ["O", "2i", 0.2373, 0.9038, 0.1909], ["O", "2i", 0.2521, 0.4987, 0.9785], ["O", "2i", 0.3436, 0.4476, 0.4237], ["O", "2i", 0.4741, 0.1086, 0.7789], ["S", "2i", 0.2267, 0.6352, 0.0468], ["F", "2i", 0.1924, 0.7849, 0.6107]], "relaxed_in": "r²SCAN+rVV10", "starting_structure": "a measured one from the Crystallography Open Database"}, "values": {"mean_charges_e": {"C": 0.24, "H": 0.08, "O": -1.22, "S": 1.38, "F": -0.69}, "charges_of_unlike_sites_e": {"C1": 0.01, "C2": -0.2, "C3": 0.01, "C4": 0.46, "C5": 0.01, "C6": 0.02, "C7": 0.43, "C8": -0.15, "C9": 0.48, "C10": 1.67, "C11": 0.01, "C12": 0.41, "C13": -0.02, "H1": 0.11, "H2": 0.1, "H3": 0.07, "H4": 0.13, "H5": 0.09, "H6": 0.1, "H7": 0.01, "H8": 0.07, "H9": 0.03, "H10": 0.17, "H11": 0.04, "H12": 0.1, "H13": 0.04, "O1": -1.25, "O2": -1.34, "O3": -1.15, "O4": -1.15}, "mean_basin_volumes_Å3": {"C": 9.4, "H": 6.3, "O": 16.4, "S": 15.7, "F": 16.8}}, "ground_state": {"method": "r²SCAN+rVV10", "program": "our DFT code", "energy_above_hull_meV_per_atom": 243, "magnetic_order": "none"}, "notes_on_the_results": {"notes": ["The basins leave out 2% of the cell, where the density is under 0.001 electrons per bohr³.", "The remaining notes are on the crystal's structure and ground state.", "Its volume ends 6% smaller than in the measured structure from which it began. The calculation leaves out thermal and zero-point expansion."]}, "run_times": {"this_property": ["Our DFT code, r²SCAN+rVV10 single point with Bader charges (64 atoms, 75 k-points): 72 s on 16 vCPUs (Intel Xeon)."]}}